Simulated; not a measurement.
{"formula": "Sc2Co2Si", "space_group": "C2/c", "property": "magnetocrystalline anisotropy and orbital moments", "method": {"name": "r²SCAN with spin–orbit coupling, in the projected form, by second variation, summed by tetrahedra, without the spins' canting", "program": "dft", "known_error": "On 20 ferromagnetic metals in our tests, given their measured structures and orders, it had the measured easy direction for 16 and the anisotropy constant within a factor of two for 10, but another order can reverse its sign. r²SCAN has no unique form for spins that can tilt. On 60 random magnets with small cells, in the DFT code but with smearing, older PAW data and coarser k-meshes, the spin–orbit part in its multicollinear form, which we trust less, differed from the projected form's by a median of 21%, and had the other sign for 6."}, "notes": ["The anisotropy is for 0 K, and includes the dipolar energy. We haven't tested the orbital moments against measurements.", "The remaining notes are on the crystal's structure and ground state.", "r²SCAN puts the magnetic metals Cr, Fe and Co too low in energy beside many of their compounds, so one that has been made can seem unstable, most of all where that element is among its competing phases.", "r²SCAN can give a metal moments that are too large, or that the real one lacks, and can choose the wrong order."], "caution": "Some of these results are doubtful; see the notes after them.", "values": {"anisotropy_constant_MJ_per_m3": 0.027, "anisotropy_energy_meV_per_magnetic_atom": 0.0063, "easy_axis": "[1 0 −0.81]", "hard_axis": "[0.64 0 1]", "direction_is_clear_of_the_k_point_error": false, "orbital_moments_μB": {"spins along [1 0 −0.81]": {"Sc": -0.003, "Co": 0.036}, "spins along b": {"Sc": -0.001, "Co": 0.039}}}, "structure": {"cell": {"a": 8.654, "b": 5.052, "c": 7.147, "beta": 103.69}, "sites": [["Sc", "8f", 0.148, 0.1468, 0.1471], ["Co", "8f", 0.1365, 0.3585, 0.5029], ["Si", "4e", 0, 0.6315, 0.25]], "relaxed_in": "r²SCAN", "starting_structure": "a calculated one from the Alexandria database"}, "ground_state": {"method": "r²SCAN", "program": "dft", "energy_above_hull_meV_per_atom": 80, "magnetic_order": "antiferromagnetic"}, "notes_on_the_results": {"notes": ["In the calculated order, spins are parallel out to 2.75 Å, and opposed in all of the Co–Co pairs at 3.82 Å and in all at 3.85 Å. The real crystal's pattern can be another.", "Spin–orbit coupling is added to the collinear state by second variation. In r²SCAN the spin moments within atomic spheres are Sc ±0.11, Co ±0.81 μB.", "The easiest direction comes out as [1 0 −0.81]. Spins along b cost 0.0063 meV per magnetic atom more, and along [0.64 0 1], the hardest, 0.0246. The barrier between the first two is K = 0.0267 MJ/m³, to within about 0.0153 from the k-points and how they are summed. K is too near its error, so which direction is easier isn't settled.", "In meV per magnetic atom, the energy along b less that along [1 0 −0.81] is made of −0.0037 from spin–orbit coupling in second variation with smearing, +0.0072 from removing the smearing and +0.0028 from the dipolar fields between the atoms (without a sample's shape). Half the change in each element's spin–orbit energy is Sc +0.0073, Co −0.0126, Si +0.0007. That splits what two elements cause together equally between them, and would add up to the first part if second order were exact. The shares leave out what removing the smearing adds, so they are at best a rough guide to which element causes the anisotropy.", "Orbital moments are means over a site's atoms, projected on orthogonalised (Löwdin) atomic orbitals, in second variation, and positive where parallel to the atom's spin.", "The elements' parts nearly cancel, so second variation may be far off a self-consistent result.", "The dipolar part is summed over the spin density of the run without spin–orbit coupling. It leaves out each atom's field on itself, taking an atom to be all the points that lie nearest to it. With touching spheres as the atoms, it would be +0.0038 meV per magnetic atom, in place of +0.0028.", "In its projected form, r²SCAN sees the spin density only along the direction that is being tested, so a tilt of the spins away from that direction has no exchange field. Symmetry lets the spins cant when they lie along some of these directions. The projected form leaves out the energy of that canting, which can exceed the whole anisotropy, and reverse its sign.", "The finest k-mesh has 1,920 points. The directions' energies are summed on it by tetrahedra, which have no smearing but converge more slowly with the k-mesh. The density, the spin and orbital moments and the elements' shares have a Gaussian smearing of 0.1 eV. The PAW data and the cutoff, of 561 eV, are the defaults of the DFT code."]}, "run_times": {"this_property": ["r²SCAN single point (10 atoms, 240 k-points, spin-polarised): 46 s on 8 vCPUs (Intel Xeon).", "NumPy and SciPy, dipolar sum over the spin density: 4 s on 8 vCPUs (Intel Xeon).", "r²SCAN single point with force-theorem magnetic anisotropy, continued from the converged state (10 atoms, 240 k-points, 1,920-point k-mesh for the non-self-consistent bands, spin-polarised): 6.4 min on 8 vCPUs (Intel Xeon).", "Together these used 58 vCPU-minutes."]}}